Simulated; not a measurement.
{"subject": "Diffusion of one Ir adatom on Ta(110) under 1.5% of biaxial tension", "series": ["Adatoms on Ta(110) under 1.5% of biaxial tension, in which the adatom changes", "Ir adatoms on Ta(110), under strain, in which the biaxial strain changes"], "substrate": "The cell has Ta₆₄ and one adatom, in 11.58 × 11.58 Å at 109°, and is 22.5 Å high. It was cut from the bcc crystal (a = 3.294 Å in r²SCAN+rVV10), with close-packed rows along x, and its lowest 32 atoms are held. The clean slab was relaxed in each semilocal method, also from one random shake, which found nothing lower by over 0.02 eV. No other reconstruction was tried, whatever the real face does.", "method": {"r²SCAN+rVV10": "Plane-wave PAW in the DFT code, with a cutoff of 570 eV (the middle of a smooth one), 3 × 3 k-points centred on Γ, Gaussian smearing of 0.15 eV extrapolated to zero, and a dipole correction. Sites and saddles were run without spin, unless a test of each found a lower magnetic state. Each site and saddle is converged to 0.03 eV/Å on DFT's own forces, and each saddle's DFT curvature along its path is negative or nearly zero, unless a doubt says otherwise. Forces had an SCF tolerance of 1e-6 eV an atom, which is looser than the default. Each energy had the default, and the program's search for lower electronic states.", "PBEsol": "Converged in the same way at its own lattice constant (-0.4%), with a cutoff of 420 eV. Its points began at r²SCAN+rVV10's, and it had no search of its own for other sites or paths.", "RPBE": "Converged in the same way at its own lattice constant (+1.4%), with a cutoff of 420 eV. Its points began at r²SCAN+rVV10's, and it had no search of its own for other sites or paths.", "search": "The learned potential PET-MAD-S v1.6.0, corrected to this case's 9 r²SCAN+rVV10 points, proposed the structures. From 6 unlike places it found 1 site and traced 2 paths between sites, and 1 exchange with one surface atom, of which DFT followed the lowest if it came within about 0.6 eV of the hops. Every energy here is DFT's, but which sites a saddle joins, and the stability of each point in other directions, rest on that corrected potential. An exchange that DFT didn't follow can still end far below the adatom's lowest site.", "left_out": "The energies have no zero-point or thermal part, and no spin–orbit coupling. The cell is neutral, and the surface has no defects but those named."}, "known_errors": ["No measurement on a strained, capped, alloyed or partly covered metal was compared. Against 87 measured barriers on flat faces, mostly of metals, r²SCAN+rVV10's median error is 26% (0.08 eV), more often too high than too low, which misses our mark of 20%. Between cases that share an adatom or a substrate and differ by over 0.1 eV, it has the right order in 169 of 186 pairs, with a mean error of 47% of the mean difference. The measurements have errors too, and those of different laboratories sometimes differ severalfold. On the 67 that all three have, the median errors are 25% in r²SCAN+rVV10, 26% in PBEsol and 19% in RPBE.", "Against 26 measured adsorption energies of metal atoms, nearly all on metals, r²SCAN+rVV10's median error is 26% (0.53 eV; always guessing the measured median gives 15%), and it binds too strongly in 21. That misses our mark of 10%.", "A harder search from other starts, begun on another potential, was made for 24 random cases of this sort. It changed none of 31 barriers by over 0.03 eV, and 2 more had a value in only one of the searches. Rearranged structures are only met by chance, and it met one over 0.1 eV below the usual search's lowest in 1 of those cases. In one its lowest site was 1.6 eV (20%) higher.", "In 15 random cases on flat metals, two more layers with a finer k-mesh and more vacuum changed barriers by a mean of 0.01 eV (2% of their mean size) and at most 0.03 eV, and adsorption energies by a mean of 0.04 eV (1% or less of their mean size) and at most 0.14 eV. In 1 case the larger cell gave no barrier. In one more the two cells' lowest sites were unlike structures, 2.8 eV apart.", "In 11 random cases on flat metals, a wider cell changed barriers by a mean of 0.01 eV (3% of their mean size) and at most 0.07 eV, and adsorption energies by a mean of 0.04 eV (1% of their mean size) and at most 0.11 eV. In one more the two cells' lowest sites were unlike structures, 1.1 eV apart."], "meanings": "An adsorption energy is from the clean slab and the free atom, and is negative where the atom binds. A barrier for hopping is the highest saddle on the lowest route that was found from the adatom's lowest site to a copy of it, less that site's energy. A structure counts as rearranged, and not as a site, if an atom of the slab has left its place, or if the adatom lies over 2 Å below where it would touch the slab from above (by covalent radii).", "energies_eV": {"barrier for hopping, in the easiest direction": {"r²SCAN+rVV10": 0.817, "PBEsol": 0.828, "RPBE": 0.768}, "adsorption energy": {"r²SCAN+rVV10": -8.436, "PBEsol": -9.013, "RPBE": -7.626}}, "agreement_between_methods": ["The barrier for hopping spans 0.060 eV among these 3 methods, or 7% of their mean size.", "The adsorption energy spans 1.387 eV among these 3 methods, or 17% of their mean size.", "They agree on the sign of each energy that more than one of them gives."], "rates_per_second": {"about": "At 25, 100, 250 and 400 °C, for crossing one copy of that saddle from the site that its barrier counts from, by transition-state theory with no tunnelling or recrossing. Every method takes r²SCAN+rVV10's prefactors, which treat the adatom alone, on a held slab, as a quantum harmonic oscillator. The prefactors haven't been checked against measurements, and an error of 0.1 eV in a barrier changes a rate 49-fold at 25 °C and 5.6-fold at 400 °C.", "hopping, in the easiest direction": {"prefactor": "1.2e12, 1.2e12, 1.2e12, 1.2e12 (from vibrations of 1.2, 3.5 and 5.0 THz at the site, and 3.4 and 5.2 THz across the saddle)", "r²SCAN+rVV10": "1.8e-2, 1.1e1, 1.6e4, 8.8e5", "PBEsol": "1.2e-2, 7.6e0, 1.2e4, 7.3e5", "RPBE": "1.2e-1, 4.9e1, 4.6e4, 2.0e6", "fastest_over_slowest": "10, 6.5, 3.8, 2.8"}}, "routes_in_r²SCAN+rVV10": {"barrier for hopping, in the easiest direction": "Routes of this height span the whole plane. On the corrected potential one of them has 1 move, of 2.9 Å, and advances by (-1.0, 2.7) Å."}, "sites_and_saddles_in_r²SCAN+rVV10": {"lowest site": {"place": "a long bridge (the lattice's own site)", "nearest_neighbours_A": "1 Ta at 2.45, 1 Ta at 2.46, 1 Ta at 2.80, 1 Ta at 2.81", "height_over_the_clean_slab's_outermost_atom_A": 1.71, "most_displaced_atom_of_the_slab": "Ta, by 0.13 Å", "adatom's_Bader_charge_e": -1.23, "adatom's_Hirshfeld_moment_muB": 0.0, "change_in_the_work_function_eV": -0.2, "atoms_around_the_adatom_A": "Ir 0.00 0.00 0.00; Ta 1.01 1.43 -1.72; Ta -1.01 -1.43 -1.72; Ta -1.88 1.33 -1.60; Ta 1.88 -1.33 -1.60; Ta 0.00 0.00 -3.94"}, "saddle of the hop": {"energy_over_the_lowest_site_eV": 0.817, "place": "a short bridge", "nearest_neighbours_A": "2 Ta at 2.40", "height_over_the_clean_slab's_outermost_atom_A": 1.79, "most_displaced_atom_of_the_slab": "Ta, by 0.22 Å", "adatom's_Bader_charge_e": -1.16, "adatom's_Hirshfeld_moment_muB": 0.0, "change_in_the_work_function_eV": -0.21, "adatom's_rough_share_of_the_motion_along_the_path": 0.91, "atoms_around_the_adatom_A": "Ir 0.00 0.00 0.00; Ta 1.58 -0.06 -1.81; Ta -1.58 0.05 -1.81; Ta 0.43 2.56 -1.66; Ta -0.43 -2.57 -1.66; Ta -2.47 2.81 -1.77; Ta 2.47 -2.81 -1.77"}}, "clean_surface": {"work_function_eV": {"r²SCAN+rVV10": 4.93, "PBEsol": 4.83, "RPBE": 4.6}, "top_layer's_d_band_centre_from_the_Fermi_level_eV": {"r²SCAN+rVV10": {"Ta": 1.22}}}, "free_atom": {"moment_muB": {"r²SCAN+rVV10": 3.0, "PBEsol": 3.0, "RPBE": 3.0}}, "run_times": ["r²SCAN+rVV10 relaxation of a bulk metal in the DFT code (1 atoms): 12 s on 8 vCPUs (AMD EPYC).", "r²SCAN+rVV10 relaxation of a clean slab (64 atoms): 975 s on 16 vCPUs (AMD EPYC).", "search for sites and paths on the learned potential PET-MAD-S v1.6.0 (65 atoms): 127 s on 8 vCPUs (AMD EPYC).", "r²SCAN+rVV10 single points that steer the search in the DFT code (65 atoms): 33 s on one H100.", "r²SCAN+rVV10 single points that steer the search in the DFT code, 2 runs (65 atoms): 195 to 938 s each on 16 vCPUs (Intel Xeon, Intel Xeon 6975P-C).", "search for sites and paths on the learned potential PET-MAD-S v1.6.0, corrected to the DFT points so far, 2 runs (65 atoms): 154 to 182 s each on 8 vCPUs (AMD EPYC, Intel Xeon).", "r²SCAN+rVV10 points that settle a minimum, and its search for lower states, in the DFT code (65 atoms): 105 s on one H100.", "r²SCAN+rVV10 points that settle a saddle, and its search for lower states, in the DFT code (65 atoms): 91 s on one H100.", "r²SCAN+rVV10 single point of a clean slab, with the search for lower states, in the DFT code (64 atoms): 1,730 s on 16 vCPUs (AMD EPYC).", "r²SCAN+rVV10 states of a free atom in the DFT code (1 atoms): 242 s on 8 vCPUs (AMD EPYC).", "r²SCAN+rVV10 single points for the adatom's vibrations in the DFT code, 2 runs (65 atoms): 44 to 45 s each on one H100.", "PBEsol relaxation of a bulk metal in the DFT code (1 atoms): 8 s on 8 vCPUs (AMD EPYC).", "PBEsol relaxation of a clean slab, 2 runs (64 atoms): 60 to 482 s each on 16 vCPUs (AMD EPYC, AMD EPYC 9755).", "PBEsol single point of a clean slab, with the search for lower states, in the DFT code (64 atoms): 620 s on 16 vCPUs (Intel Xeon).", "PBEsol states of a free atom in the DFT code (1 atoms): 30 s on 8 vCPUs (AMD EPYC).", "PBEsol points that settle a minimum, and its search for lower states, in the DFT code (65 atoms): 36 s on one H100.", "PBEsol points that settle a saddle, and its search for lower states, in the DFT code (65 atoms): 40 s on one H100.", "RPBE relaxation of a bulk metal in the DFT code (1 atoms): 9 s on 8 vCPUs (AMD EPYC).", "RPBE relaxation of a clean slab, 2 runs (64 atoms): 84 to 898 s each on 16 vCPUs (Intel Xeon, Intel Xeon 6975P-C).", "RPBE single point of a clean slab, with the search for lower states, in the DFT code (64 atoms): 515 s on 16 vCPUs (AMD EPYC).", "RPBE states of a free atom in the DFT code (1 atoms): 49 s on 8 vCPUs (AMD EPYC).", "RPBE points that settle a minimum, and its search for lower states, in the DFT code (65 atoms): 41 s on one H100.", "RPBE points that settle a saddle, and its search for lower states, in the DFT code (65 atoms): 50 s on one H100."]}